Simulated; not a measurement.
{"fragment": "Ta(CO)", "formula": "TaCO", "face": "Al₃Ta(110)", "about": "Part of a network of reactions for the thermal atomic layer deposition of Al3Ta on itself. The slab was cut from the crystal at rev-vdW-DF2's lattice (a = 3.846, c = 8.550 Å), and is 8.1 Å thick, with its lowest 57% of atoms held and Al outermost. In rev-vdW-DF2 it had the lowest surface energy of 23 endings of 9 low-index faces that aren't polar, each in its smallest cell, at chemical potentials midway between those of the film's equilibria with its two neighbouring solids. In rev-vdW-DF2's tests of this slab with Cl, CO and an adatom, a finer k-mesh than the energies' moved an energy of adsorption by up to 0.01 eV (0.7%), a wider cell (where the site was the same) by 0.01 eV (0.6%), and more held layers by 0.04 eV (2.3%), where the percentages are of those energies' mean size.", "method": "Plane-wave PAW DFT. rev-vdW-DF2 made the structures and vibrations, from starts that learned potentials proposed, and r²SCAN+rVV10, optB88-vdW and RPBE are single points on those structures. optB88-vdW is close kin to rev-vdW-DF2, so their agreement shows little, and RPBE has no dispersion, so it binds large fragments too weakly. A star marks what is adsorbed. Each fragment is alone in its cell on a clean face, where a film that grows is crowded and rough. Energies are electronic, with no zero-point energy unless they say so. The slab is Al66Ta18, with its lowest 48 atoms held, in a cell of 1.40 nm² by 25 Å, with a dipole correction. Its k-mesh is 2×2 shifted for structures and 3×3 for energies, which are extrapolated from a Gaussian smearing of 0.2 eV. Each energy had a search for lower electronic states. rev-vdW-DF2's also tested for a magnet, and the other methods have spin only where it found one. Free molecules and solids were relaxed in rev-vdW-DF2 too, in cells and meshes of their own, and each method has one cutoff for them and the slab. Atoms count as bonded within 1.22 times the sum of their covalent radii plus 0.1 Å, and hollows of different stacking aren't told apart. Wavenumbers are with the slab held still, so by the reduced mass the stretch of a bond to one of its atoms is too low, by up to about half where that atom is much the lighter.", "search": "The learned potential PET-MAD relaxed 112 starts, which were made by docking it at random sites. It then tried 64 changes to the lowest. Another learned potential relaxed 144 more starts. DFT relaxed 3 of the proposed structures.", "known_errors": ["Against 9 binding energies of H, O and small molecules on Ru, Rh and Ir, derived from measurements, the mean absolute error was 0.33 eV (29% of the mean size) in rev-vdW-DF2, 0.49 (43%) in r²SCAN+rVV10, 0.33 (29%) in optB88-vdW and 0.29 (25%) in RPBE. In rev-vdW-DF2, all of them were too strong. RPBE's error is mostly that of NH₃ and two alkanes, which it binds too weakly or not at all. In rev-vdW-DF2, 7 differences between them of over 0.2 eV (0.61 on average) were 25% off, and 100% had the right sign. So rev-vdW-DF2 missed our pass mark (0.2 eV and 25%, with differences under 50% off and 85% right in sign). Trends between faces are barely tested. No measured case had a halogen, a precursor or a large ligand, or was on Mo or a compound.", "In all 26 whole reactions that were checked against tabulated enthalpies (of metal halides, carbonyls and RuO₄), all four methods put the way from the gaseous precursor to the film too far uphill, by a mean 1.6 to 1.9 eV a molecule (47% to 57% of the mean size). Their spread doesn't show this error, and how it's shared among the steps is unknown.", "A random 75 early fragments were searched again, about three times as hard and from another seed. In rev-vdW-DF2 that found a state over 0.1 eV lower (3% of a mean formation energy) in 6 of them, by at most 0.8 eV. The larger ones among them had had about 50 to 65 starts on PET-MAD, where later ones have 112."], "first_starts_that_became_something_else_on_PET-MAD": {"TaC* + O*": 2}, "formation_energy_eV": {"reaction": "Ta(solid) + CH4(g) + H2O(g) → Ta(CO)* + 3 H2(g)", "rev-vdW-DF2": 2.73, "r²SCAN+rVV10": 3.1, "optB88-vdW": 2.59, "RPBE": 3.05, "range": "0.51 eV, 18% of their mean size (0.51 eV without RPBE)", "signs": "agree"}, "in_rev-vdW-DF2": {"bonded": "Ta to 5 Al and 1 Ta; C to 1 Al; O to 1 Al", "bonds_to_the_slab_Å": {"Ta1–Al(s)": [2.59, 2.7, 2.86, 3.02, 3.2], "Ta1–Ta(s)": [2.64], "C2–Al(s)": [2.3], "O3–Al(s)": [1.89]}, "own_bonds_Å": {"Ta1–C2": 1.96, "C2–O3": 1.28}, "bader_charge_e": -1.48, "bader_charges_e": {"Ta1": 0.09, "C2": -0.23, "O3": -1.33}, "work_function_eV": {"clean": 4.01, "with_it": 4.29}, "d_band_centre_of_the_bonded_atoms_when_clean_eV": 0.47, "largest_move_of_a_slab_atom_Å": 0.35, "poses_and_their_eV_above_it_on_the_structures_mesh": [["Ta to 5 Al and 1 Ta; C to 1 Al; O to 1 Al", 0.0], ["Ta to 5 Al and 1 Ta", 0.16], ["Ta to 4 Al and 1 Ta", 0.46]], "structure_Å": "Ta1 0.00 0.00 1.15; C2 -1.68 0.88 1.64; O3 -2.83 1.39 1.86; Ta(s) 0.76 -0.12 -1.37; Al(s) -1.95 -0.10 -0.93; Al(s) 2.03 -2.23 0.07; Al(s) -0.65 2.31 0.17; Al(s) -0.70 -2.44 0.25; Al(s) 2.04 1.96 0.10; Al(s) -3.46 2.01 0.19"}, "run_times": ["a search for a fragment's poses with the learned potential PET-MAD (87 atoms): 415 s on 16 vCPUs (Intel Xeon).", "relaxations with a learned potential, and not DFT (87 atoms): 22 s on one shared H100.", "rev-vdW-DF2 relaxation of a slab, 4 runs (84 to 87 atoms): 35 to 206 s each on 16 vCPUs (AMD EPYC, Intel Xeon).", "rev-vdW-DF2 single point on a slab, with a search for lower electronic states, 3 runs (84 to 87 atoms): 18 to 249 s each on 16 vCPUs (AMD EPYC).", "r²SCAN+rVV10 single point on a slab, with a search for lower electronic states, 2 runs (84 to 87 atoms): 114 to 126 s each on 16 vCPUs (AMD EPYC).", "optB88-vdW single point on a slab, with a search for lower electronic states, 2 runs (84 to 87 atoms): 29 to 127 s each on 16 vCPUs (AMD EPYC, Intel Xeon).", "RPBE single point on a slab, with a search for lower electronic states, 2 runs (84 to 87 atoms): 28 to 35 s each on 16 vCPUs (AMD EPYC).", "rev-vdW-DF2 force constants of an adsorbate by finite differences in the DFT code (87 atoms): 302 s on 16 vCPUs (AMD EPYC)."]}